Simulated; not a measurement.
{"formula": "ZrAg2Zn", "space_group": "F-43m", "property": "relaxed structure and formation energy", "method": {"name": "r²SCAN", "program": "dft", "known_error": "On alloys and other crystals with few anions or none in our tests, it missed measured formation enthalpies by 0.05 eV per atom and volumes by 1.5% on average. Its competing phases and elements may have used any of our builds. Put on one zero, their energies agreed within 0.13 meV per atom in nine of ten, but about one magnetic run in fifty ended in another state."}, "notes": ["A learned potential took the relaxation's first steps, and DFT finished it. No distortion of lower symmetry was looked for, except any that an order of spins or orbitals brings, so the crystal may be unstable against one.", "The hull is built from a list of measured and predicted phases of these elements, in the same method. Most of those were relaxed by a learned potential and then loosely by DFT, which in a few left the potential's cell as it was.", "In our tests the cohesive energies of 22 transition metals missed by 0.4 eV per atom on average, and a compound carries its elements' errors in proportion.", "The states at the Fermi level are averaged over about 0.1 eV.", "A label such as Ag1 counts that element's sites, in the structure's order.", "The formation energy is relative to ω-Zr (lower in r²SCAN than its usual form), fcc Ag and hcp Zn."], "values": {"formation_energy_eV_per_atom": -0.092, "energy_above_hull_meV_per_atom": 80, "cohesive_energy_eV_per_atom": 3.32, "band_gap_eV": 0.0, "states_at_fermi_level_per_eV_per_atom": 0.39, "unenhanced_sommerfeld_coefficient_mJ_per_K2_per_mol_of_atoms": 0.92, "density_g_per_cm3": 8.85, "volume_Å3_per_atom": 17.47, "magnetic_order": "none", "dimensions_of_bonding": 3, "is_polar": false, "nearest_neighbours_Å": {"Ag–Ag": 2.83, "Zr–Ag": 2.83, "Zr–Zn": 2.83}, "neighbours": {"Zr": "10 Ag (4 at 2.83 and 6 at 3.27 Å) and 4 Zn at 2.83 Å", "Ag1": "4 Ag at 2.83 Å, 4 Zn at 2.83 Å and 6 Zr at 3.27 Å", "Ag2": "4 Zr at 2.83 Å, 4 Ag at 2.83 Å and 6 Zn at 3.27 Å", "Zn": "4 Zr at 2.83 Å and 10 Ag (4 at 2.83 and 6 at 3.27 Å)"}, "lowest_mixture_of_other_formulas": [{"formula": "ZrZn2", "space_group": "Fd-3m", "share_of_atoms": 0.375, "formation_energy_eV_per_atom": -0.374, "structure_is_from": "the Materials Project"}, {"formula": "Ag", "share_of_atoms": 0.375}, {"formula": "ZrAg", "space_group": "P4/nmm", "share_of_atoms": 0.25, "formation_energy_eV_per_atom": -0.123, "structure_is_from": "the Materials Project"}], "energy_above_that_mixture_meV_per_atom": 80}, "structure": {"cell": {"a": 6.539}, "sites": [["Zr", "4a", 0, 0, 0], ["Ag", "4b", 0.5, 0.5, 0.5], ["Ag", "4c", 0.25, 0.25, 0.25], ["Zn", "4d", 0.75, 0.75, 0.75]], "relaxed_in": "r²SCAN", "before_relaxation": {"source": "a calculated one from the Open Quantum Materials Database", "space_group": "F-43m", "cell": {"a": 6.606}, "sites": [["Zr", "4a", 0, 0, 0], ["Ag", "4b", 0.5, 0.5, 0.5], ["Ag", "4c", 0.25, 0.25, 0.25], ["Zn", "4d", 0.75, 0.75, 0.75]]}}, "notes_on_the_results": {"notes": ["Another structure of this formula, one built by analogy with a form of ZrAu₂Zn, in space group Fm-3m, lies 11 meV per atom above the crystal.", "No lower state came from starting with parallel or opposed spins."]}, "run_times": {"relaxation_and_ground_state": ["The learned potential PET-MAD, first guess at the structure, which DFT may not use (4 atoms): 12 s on 4 vCPUs (AMD EPYC).", "r²SCAN single point, 7 runs: from 6 s (4 atoms, 5×5×5 k-mesh, spin-polarised) to 17 s (8 atoms, 256 k-points, spin-polarised, light settings) on 4 vCPUs (AMD EPYC), summing to 70 s.", "r²SCAN relaxation, 2 runs (4 atoms, 4 steps): 8 s (8×8×8 k-mesh) and 18 s (15×15×15 k-mesh) on 4 vCPUs (AMD EPYC).", "r²SCAN single point with band energies (4 atoms, 9×9×9 k-mesh, bands at 108 k-points): 8 s on 4 vCPUs (AMD EPYC).", "Together these used 7.7 vCPU-minutes."]}}